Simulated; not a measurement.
{"formula": "BaCuScTe2S", "space_group": "Cmcm", "property": "electric field gradients and quadrupole couplings", "method": {"name": "r²SCAN+rVV10", "program": "dft", "known_error": "In our tests on 74 crystals, 83 quadrupole couplings of various elements lay typically 10% from the measured ones, and within 25% four times in five, though small ones can be far off."}, "notes": ["The gradients are for atoms at rest. Vzz is the tensor's principal value of largest size. A coupling is the size of eQVzz/h, for the isotope's tabulated quadrupole moment Q (Stone, IAEA, INDC(NDS)-0833, 2021).", "Spin–orbit coupling is left out, which can move the gradients at and beside Te. In our tests it moved some heavy elements' by next to nothing, and Bi's in Bi₂Se₃ by over half.", "The remaining notes are on the crystal's structure and ground state.", "r²SCAN+rVV10 puts Cu's and Ag's filled d levels too high, so such a compound's gap is typically 0.6 to 1.1 eV too narrow, and can close.", "With spin–orbit coupling a gap in r²SCAN+rVV10 is usually too narrow, so it needn't be nearer the real one than the gap without."], "values": {"sites": {"Ba": {"Vzz_1e21_V_per_m2": 3.99, "asymmetry": 0.21, "isotope": "137Ba", "quadrupole_coupling_size_MHz": 22.8, "highest_NQR_line_MHz": 11.5}, "Cu": {"Vzz_1e21_V_per_m2": -1.57, "asymmetry": 0.31, "Vzz_axis": "along a", "isotope": "63Cu", "quadrupole_coupling_size_MHz": 8.37, "highest_NQR_line_MHz": 4.25}, "Sc": {"Vzz_1e21_V_per_m2": 0.6, "asymmetry": 0.7, "isotope": "45Sc", "quadrupole_coupling_size_MHz": 3.22, "highest_NQR_line_MHz": 0.653}, "Te": {"Vzz_1e21_V_per_m2": 7.82, "asymmetry": 0.17}, "S": {"Vzz_1e21_V_per_m2": 3.94, "asymmetry": 0.24, "isotope": "33S", "quadrupole_coupling_size_MHz": 6.61, "highest_NQR_line_MHz": 3.34}}}, "structure": {"cell": {"a": 4.144, "b": 14.528, "c": 10.348}, "sites": [["Ba", "4c", 0, 0.2747, 0.25], ["Cu", "4c", 0, 0.5209, 0.25], ["Sc", "4a", 0, 0, 0], ["Te", "8f", 0, 0.3647, 0.5562], ["S", "4c", 0, 0.9433, 0.25]], "relaxed_in": "r²SCAN+rVV10", "starting_structure": "a calculated one from the Open Quantum Materials Database"}, "ground_state": {"method": "r²SCAN+rVV10", "program": "dft", "energy_above_hull_meV_per_atom": 24, "magnetic_order": "none"}, "notes_on_the_results": {"notes": ["By Löwdin's projections, Cu's d orbitals hold 9.79 electrons, and dxy + dx²−y² − (dxz + dyz)/2 − dz² is +0.01, with z along the axis of Vzz. These counts move charge from anions to cations, so they compare only between sites with like neighbours, and to about 0.03 electron. A positive imbalance makes Vzz more positive, but uneven p orbitals, which aren't counted, often outweigh it."]}, "run_times": {"this_property": ["r²SCAN+rVV10 single point with electric field gradients (12 atoms, 144 k-points): 34 s on 4 vCPUs (AMD EPYC).", "r²SCAN+rVV10 single point (12 atoms, 144 k-points): 38 s on 4 vCPUs (AMD EPYC).", "Together these used 4.8 vCPU-minutes."]}}